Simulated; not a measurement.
{"property": "core-level binding energies and their shifts (XPS)", "surface": "bare monoclinic ZrO₂(-111)", "species": "SiH3(NSi2H6) (trisilylamine), after a reaction on the surface. It is split into SiH3 (bonded to the surface's O) and H6NSi2 (bonded to the surface's Zr). Within the adsorbate 1 Si–N bond opened.", "structure_from": "r²SCAN+rVV10 in our DFT code relaxed it, after a search with a learned potential. That search was for the whole adsorbate and met this product on the way, so other products may lie lower, and the barrier to it wasn't calculated. In that functional it lies at -2.47 eV from the clean slab and the free adsorbate.", "series": ["Core levels of the products of the adsorption of the monoaminosilanes on bare monoclinic ZrO₂(-111), changing the amino group", "Core levels of the products of the adsorption of SiH3(NSi2H6) on bare oxides, changing the oxide", "Core levels of the products of the adsorption of SiH3(NSi2H6) on monoclinic ZrO₂(-111), changing how the surface is ended"], "slab": "The slab was cut from the bulk crystal, with 3 trilayers, of which the lowest is held. Its back is bare and relaxed. Here its cell has 72 O, 36 Zr, 3 Si, 9 H and N in all, on 1.33 nm², which makes 0.75 of the added species per nm².", "definition": "A binding energy is the energy that takes one electron out of that atom's core shell, with the other electrons relaxed and the nuclei held, as in the main line of an X-ray photoelectron spectrum (XPS). It counts from the clean face's vacuum level, with the substrate's own lines held where they are on the clean face, as spectra are aligned in practice. A measured spectrum counts from the sample's Fermi level, and so lies several eV lower, so it's the distances between the lines here, the substrate's included, that compare with one. A shift is this line less the other, so that a positive one is a higher binding energy. Its initial-state part is the change in the depth of the shell's Kohn–Sham level without a hole, and its final-state part is the rest, which is negative where the hole is better screened. Satellites, multiplets and vibrations are left out.", "method": "Plane-wave PAW DFT in VASP 6.6.1, in r²SCAN, HSE06 and PBEsol, all on that one structure, with a cutoff of 450 eV, real-space projectors, Gaussian smearing of 0.05 eV, the Γ point, and the Coulomb kernel cut off across the vacuum. The PAW files are O, Zr_sv, Si_GW, H and N_GW. Each energy is the difference of two self-consistent total energies, with and without the hole (ΔSCF). The hole is spherical and has no spin, and the rest of the core is frozen. The runs have no spin. The electron leaves the slab. Our own classical correction turns the thin slab, with a hole in every cell, into a thick solid with one hole. It treats the hole as a charge in a layered dielectric (after Komsa and Pasquarello, Phys. Rev. Lett. 110, 095505, 2013), whose permittivity is the slab's own answer to a field in r²SCAN. With a hole the bands' fillings are held, with few or no empty bands, so VASP's warnings of too few bands and of their order are expected. The energy is minimised until a step gains under 3 meV, or for at most 16 steps (twice, if those still gain over 30), in PBEsol from the ground state's orbitals, and then in each other functional from the last one's. That aims at the state which grows out of the ground state, though where the hole pulls an empty level down, electrons can drift into it. Charges are Bader's, from critic2, and count the hole's own. They're only a rough guide to a shift, since a hole makes its atom's basin swell, and the border between two atoms of one element moves easily. So a species' gain of Bader electrons overstates what the hole draws from the slab, most of all where its atom is bonded to the surface. A bond here is a distance within about 0.4 Å of the sum of two covalent radii. For H that is 0.3 Å, so a line's fragment may be named without an H that bridges to the surface.", "scale": "The calculation gives only differences, so each functional is made to match one measured line of each element, which no shift depends on: Si 2p3/2 at 107.1 eV in SiH4 gas (our estimate from the 107.3 eV that Ozaki et al., 2016 give for Si 2p, which we take for the doublet's centre); N 1s at 405.52 eV in NH3 gas (as given by Jana and Herbert, 2023); Zr 3d5/2 at 178.8 eV from the Fermi level in zirconium (as given by the X-Ray Data Booklet), with HSE06 made to match r²SCAN on ZrCl4 gas instead; O 1s at 539.9 eV in H2O gas (as given by Ozaki et al., 2016). ", "known_errors": "Our lab check was on OH, water and small molecules on oxides, half of them on TiO₂. r²SCAN missed 14 measured shifts between two lines of one element in one sample by 0.30 eV on average, or 11% of their mean size (HSE06 by 0.31 eV and PBEsol by 0.29 eV), and by 1.1 at most, and had the right sign in 14 of the 14 of 0.2 eV or more. It missed 4 distances between lines of unlike elements by 0.34 eV on average, or 0.16% (HSE06 by 0.26 eV and PBEsol by 0.53 eV), and by 0.5 at most. That met our own marks. It had no case like this one, with such a species on this sort of substrate, so these values' errors may be larger. A transition metal's own line in a compound is less sure: r²SCAN missed 6 measured shifts of Ti, Cr, Fe and Co between gases by 0.45 eV on average, or 18% (HSE06 by 0.30 eV). The scale of Zr is set in a metallic crystal, and carries over to other materials less well. On such scales r²SCAN's binding energies of gases were off from measurements by -0.1 to +0.1 eV for Sn, -1.2 to -0.3 eV for Ti, -1.1 to -0.3 eV for Cr, +0.3 to +0.4 eV for Fe and +0.2 to +0.9 eV for Co (at most 0.3%), and no other element was tested. A distance between such a line and another element's has that error too, and shifts between like compounds should be surer. On the molecules by which we chose the PAW files, r²SCAN's shifts differed on average from those of all-electron PySCF, whose whole core relaxes, by 0.18 eV for Si (7%; 6 molecules; 0.11 eV in the final-state part alone), 0.04 eV for N (1%; 8 molecules; 0.02 eV in the final-state part alone), 0.05 eV for Zr (2%; 4 molecules; 0.05 eV in the final-state part alone) and 0.03 eV for O (2%; 8 molecules; 0.05 eV in the final-state part alone). In tests on a few insulators and semiconductors, a line moved by 0.03 eV on average and 0.16 at most with the holes twice as far apart, at the same coverage (21 holes, in PBEsol); by 0.03 eV on average and 0.10 at most with a thicker slab (9 holes, in PBEsol); by 0.01 eV on average and 0.08 at most with a finer k-mesh (15 holes, in PBEsol); by 0.03 eV on average and 0.13 at most with a cutoff of 600 eV and exact projectors (9 holes, in r²SCAN). Between our thin slabs of one compound, the distance of the substrate's own lines from each other varies by up to about 0.4 eV (0.7 in SrTiO₃). No shift of a surface species from a free molecule was checked against measurements, and such a one also has the error of the face's vacuum level. The lines are for this coverage, and include the field of the species in the other cells. In three PBEsol tests outside metals, a quarter of the coverage moved a line by 0.14 to 0.37 eV, or 14 to 27% of the species' change to the vacuum level. A line also depends on its structure: bonds 0.02 Å shorter moved one molecule's Hf 4f by 0.22 eV.", "substrate": {"about": "Its own lines are of a hole on one atom near the clean slab's middle, which is only 4 Å under its outermost atoms, moved by their initial-state shifts to the mean of that element's atoms there.", "binding_energy_eV": {"Zr 3d5/2": {"r²SCAN": 186.73, "HSE06": 186.76, "PBEsol": 186.43}, "O 1s": {"r²SCAN": 535.15, "HSE06": 535.18, "PBEsol": 535.34}}, "standard_deviation_of_those_atoms'_levels_in_r²SCAN_eV": {"Zr": 0.09, "O": 0.29}, "electronic_permittivity_in_the_slab's_middle_in_r²SCAN": 4.9, "change_of_the_vacuum_level_from_the_clean_face's_in_r²SCAN_eV": 0.0}, "lines": [{"line": "Si 2p3/2", "atom": "Si1", "which_is": "Si in SiH3, bonded to 3 H, and to O of the surface", "atoms_like_it_with_itself": 1, "bond_lengths_ang": {"H": [1.48, 1.49, 1.49], "surface O": [1.64]}, "height_over_the_clean_face's_outermost_heavy_atom_ang": 1.5, "binding_energy_eV": {"r²SCAN": 106.44, "HSE06": 106.5, "PBEsol": 106.34}, "shifts": [{"from": "free SiH3(NSi2H6)'s Si bonded to 3 H and N", "eV": {"r²SCAN": -0.72, "HSE06": -0.65, "PBEsol": -0.76}, "initial-state_part_in_r²SCAN_eV": 0.39, "final-state_part_in_r²SCAN_eV": -1.11}], "in_r²SCAN": {"bader_charge_without_and_with_the_hole_e": [2.77, 2.13], "species'_gain_of_bader_electrons_with_the_hole": 0.3, "correction_for_the_hole's_images_already_included_eV": 2.54}}, {"line": "N 1s", "atom": "N2", "which_is": "N in H6NSi2, bonded to 2 Si, and to Zr of the surface", "atoms_like_it_with_itself": 1, "bond_lengths_ang": {"Si": [1.7, 1.71], "surface Zr": [2.18]}, "height_over_the_clean_face's_outermost_heavy_atom_ang": 0.9, "binding_energy_eV": {"r²SCAN": 401.69, "HSE06": 401.74, "PBEsol": 401.87}, "shifts": [{"from": "free SiH3(NSi2H6)'s N bonded to 3 Si", "eV": {"r²SCAN": -2.18, "HSE06": -2.14, "PBEsol": -2.14}, "initial-state_part_in_r²SCAN_eV": -0.53, "final-state_part_in_r²SCAN_eV": -1.65}], "in_r²SCAN": {"bader_charge_without_and_with_the_hole_e": [-2.15, -1.64], "species'_gain_of_bader_electrons_with_the_hole": 0.26, "correction_for_the_hole's_images_already_included_eV": 2.47}}, {"line": "Si 2p3/2", "atom": "Si3", "which_is": "Si in H6NSi2, bonded to 3 H and N", "atoms_like_it_with_itself": 2, "bond_lengths_ang": {"H": [1.48, 1.49, 1.51], "N": [1.71]}, "height_over_the_clean_face's_outermost_heavy_atom_ang": 1.8, "binding_energy_eV": {"r²SCAN": 105.8, "HSE06": 105.86, "PBEsol": 105.74}, "shifts": [{"from": "free SiH3(NSi2H6)'s Si bonded to 3 H and N", "eV": {"r²SCAN": -1.36, "HSE06": -1.3, "PBEsol": -1.37}, "initial-state_part_in_r²SCAN_eV": 0.03, "final-state_part_in_r²SCAN_eV": -1.39}], "in_r²SCAN": {"bader_charge_without_and_with_the_hole_e": [2.76, 2.14], "species'_gain_of_bader_electrons_with_the_hole": 0.22, "correction_for_the_hole's_images_already_included_eV": 2.57}}, {"line": "Zr 3d5/2", "atom": "Zr4", "which_is": "surface Zr bonded to 6 O, and to N of the species", "atoms_like_it_with_itself": 1, "bond_lengths_ang": {"O": [2.07, 2.15, 2.16, 2.18, 2.22, 2.33], "species N": [2.18]}, "height_over_the_clean_face's_outermost_heavy_atom_ang": -1.2, "binding_energy_eV": {"r²SCAN": 186.46, "HSE06": 186.47, "PBEsol": 186.15}, "shifts": [{"from": "the substrate's own line", "eV": {"r²SCAN": -0.27, "HSE06": -0.29, "PBEsol": -0.28}, "initial-state_part_in_r²SCAN_eV": -0.28, "final-state_part_in_r²SCAN_eV": 0.01}], "in_r²SCAN": {"bader_charge_without_and_with_the_hole_e": [2.63, 2.66], "correction_for_the_hole's_images_already_included_eV": 2.27}}, {"line": "O 1s", "atom": "O5", "which_is": "surface O bonded to 2 Zr, and to Si of the species", "atoms_like_it_with_itself": 1, "bond_lengths_ang": {"Zr": [2.2, 2.21], "species Si": [1.64]}, "height_over_the_clean_face's_outermost_heavy_atom_ang": 0.1, "binding_energy_eV": {"r²SCAN": 536.29, "HSE06": 536.29, "PBEsol": 536.36}, "shifts": [{"from": "the substrate's own line", "eV": {"r²SCAN": 1.14, "HSE06": 1.11, "PBEsol": 1.02}, "initial-state_part_in_r²SCAN_eV": 0.33, "final-state_part_in_r²SCAN_eV": 0.81}], "in_r²SCAN": {"bader_charge_without_and_with_the_hole_e": [-1.52, -0.9], "correction_for_the_hole's_images_already_included_eV": 2.37}}, {"line": "Zr 3d5/2", "atom": "Zr6", "which_is": "surface Zr bonded to 6 O and H", "atoms_like_it_with_itself": 2, "bond_lengths_ang": {"O": [1.97, 2.02, 2.13, 2.24, 2.29, 2.33], "H": [2.27]}, "height_over_the_clean_face's_outermost_heavy_atom_ang": -0.8, "binding_energy_eV": {"r²SCAN": 186.59, "HSE06": 186.62, "PBEsol": 186.28}, "shifts": [{"from": "the substrate's own line", "eV": {"r²SCAN": -0.14, "HSE06": -0.14, "PBEsol": -0.14}, "initial-state_part_in_r²SCAN_eV": -0.22, "final-state_part_in_r²SCAN_eV": 0.08}], "in_r²SCAN": {"bader_charge_without_and_with_the_hole_e": [2.62, 2.66], "range_of_the_like_atoms'_initial-state_shifts_from_this_one_eV": [0.0, 0.31], "correction_for_the_hole's_images_already_included_eV": 2.24}}], "agreement_of_the_functionals": {"shifts_whose_sign_they_agree_on": 6, "shifts_whose_sign_they_disagree_on": 0, "their_mean_span": "0.06 eV, or 6% of the shifts' mean size"}, "clean_face's_top_atoms'_binding_energies_in_r²SCAN_eV": ["O bonded to 2 Zr, 0.0 Å deep: 534.21", "Zr bonded to 6 O, 1.4 Å deep: 186.75", "O bonded to 3 Zr, 0.4 Å deep: 534.88", "Zr bonded to 7 O, 1.4 Å deep: 186.50", "O bonded to 4 Zr, 2.1 Å deep: 535.05", "O bonded to 3 Zr, 0.9 Å deep: 534.73", "O bonded to 3 Zr, 2.5 Å deep: 534.99"], "structure": {"about": "In Å, with z along the outward normal. The atoms with lines are numbered, and the rest of the species and the slab's nearest atoms follow.", "cell_ang": [[11.97, 0.0, 0.0], [-4.981, 11.115, 0.0], [0.0, 0.0, 23.0]], "atoms": ["Si1 0.00 0.00 0.00", "N2 0.30 -4.55 -0.61", "Si3 1.75 -4.52 0.30", "Zr4 0.39 -4.80 -2.77", "O5 -0.61 -0.55 -1.42", "Zr6 3.51 -3.33 -2.37", "H -1.10 0.70 0.73", "H 1.10 0.98 -0.24", "H 0.52 -1.12 0.82", "Si -1.21 -4.44 0.16", "H 1.49 -4.01 1.68", "H 2.48 -5.81 0.43", "H 2.74 -3.51 -0.23", "H -2.13 -3.46 -0.56", "H -1.99 -5.70 0.22", "H -1.13 -3.86 1.52", "O 5.06 -4.20 -1.52", "O 4.43 -4.05 -4.01", "O -1.61 -5.33 -2.60", "O 4.77 -1.61 -2.40", "O 0.78 -6.80 -3.44", "O 1.60 -3.24 -3.63", "O 2.43 -5.28 -2.20", "Zr 0.52 -1.42 -3.10", "Zr -2.29 0.41 -2.49", "O -0.82 -2.93 -2.85", "Zr -2.81 -3.57 -2.69", "O -0.02 -4.89 -5.06", "O 2.29 -1.38 -1.98", "O -1.24 -0.35 -3.99", "O -0.87 2.01 -2.38", "O 2.92 2.18 -2.08", "O -3.41 -1.40 -2.04", "O -1.34 -7.88 -1.53", "O 7.95 -5.13 -1.99", "Zr -2.87 -7.00 -2.44", "O 1.45 0.57 -3.49", "Zr 1.04 2.58 -2.95", "Zr 6.10 -5.05 -2.97", "Zr 1.11 -6.72 -5.54"]}, "run_times": ["the ground state of a slab in VASP, in PBEsol and then r²SCAN and then HSE06, with its answer to a field (121 atoms): 2,859 s on 16 vCPUs (Intel Xeon).", "a core hole of a slab in VASP, in PBEsol and then r²SCAN and then HSE06, 6 runs (121 atoms): 1,513 to 2,423 s each on 16 vCPUs (AMD EPYC, Intel Xeon)."]}